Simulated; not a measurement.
{"property": "capture of carriers at a defect's level", "host": "rutile SnO₂", "formula": "SnO2", "space_group": "P4_2/mnm", "defect": "Ag on a site of Sn", "symbol": "Ag_Sn", "level": "(-1/-2)", "series": ["Capture at the levels of Ag_Sn in rutile SnO₂", "Capture at the (-1/-2) level of Ag_Sn in rutile SnO₂, alone and with a neighbouring defect", "Capture at the (-1/-2) level of defects on a site of Sn in rutile SnO₂", "Capture at the (-1/-2) level of Ag on a cation's site, in several hosts"], "method": "Every value is calculated by DFT, and not measured, in our plane-wave PAW DFT code. Each is under its method's name: the screened hybrid HSE06; DD-r²SCAN, which is r²SCAN with a share of 1/ε∞ = 0.243 of unscreened exact exchange; the middle-range hybrid HISS; or plain r²SCAN, whose gap is too narrow. The cell has 120 sites, on r²SCAN's lattice, with one mean-value k-point and smooth cutoffs centred on 510 eV (HSE06 and HISS) and 540 eV (DD-r²SCAN and r²SCAN). Each charge's start came from a search of many sites, shapes and spins in r²SCAN and HSE06. HSE06 relaxed those starts. To find two states that a downhill path joins, one charge's structure is then given the other charge and relaxed. Each method relaxed both states at those spins, and followed each along the line through the minima, with closed shells kept unpolarised. Lower electronic states were searched for at both minima's structures, and not at the other points. The points take a looser SCF tolerance than the default, which moved a test's energy by under 0.2 meV. Where the carrier leaves its orbital on the defect, the difference of the two curves is extended as a straight line. Levels have Kumagai and Oba's correction (Phys. Rev. B 89, 195205), and count from that method's own band edges. The ions beyond the cell are added, as a second vibration that a point charge displaces, to the relaxation energies, Huang–Rhys factors, light, barriers and cross-sections. Cross-sections follow Alkauskas, Yan and Van de Walle (Phys. Rev. B 90, 075202), on each method's anharmonic curves. All take HSE06's electron–phonon coupling with the bands within 26 meV of the edge, uncorrected for the cell's charge, and a point charge's Sommerfeld factor at HSE06's harmonic mean mass. That analysis is by our own code. There is no spin–orbit coupling, dispersion term, vibrational entropy or narrowing of the gap by vibrations.", "lab_check": {"result": "This kind missed most of the marks that were set before it was compared with measurements. Only its levels passed. The figures are HSE06's, mostly for Si, Ge and GaN, and no gate oxide or silicon nitride was checked.", "levels": "Passed in HSE06 and DD-r²SCAN, and missed in the other two. 55 of 57 were found, and missed by 0.13 eV on average (10% of the gap), and by up to 0.67. DD-r²SCAN's missed by 0.13, HISS's by 0.18 and r²SCAN's by 0.28. Differences within a host missed by 0.14 eV, which is 90% of their mean size, though those over 0.2 eV had the right sign in 93% of pairs. The only three in oxides (Ga₂O₃ and ZnO) were all about 0.4 eV too shallow (34 to 71% of their depth). HSE06's gaps of GaN and AlN are 8% too narrow, and the other hybrids' 5 to 16% too wide. Oxides' gaps may be further off.", "relaxation_energies": "Missed. 20 were too large by 0.17 eV on average (53% of the measured mean), as an offset and not a factor, and the other hybrids' were larger still. In GaN about 0.07 eV of that comes from how the measured ones are defined. Changes within a host were good to 28%, and those over 0.1 eV had the right sign in 96% of pairs. Ten phonon energies were 37% too low, largely as they leave out the ions beyond the cell.", "light": "Missed. All 16 energies were too low, by 0.45 eV on average (17%; DD-r²SCAN's missed by 12% and HISS's by 11%) and by up to 1.3 in ZnO, though changes over 0.2 eV within a host all had the right sign. Ten widths in GaN were within 11% on average, but their order was unreliable.", "cross_sections": "Missed badly. 30 of 44 got a value. The 16 that release under three times their relaxation energy were off by a median factor of 10, and by up to 10⁵. The other 14 were off by a median factor of about 6,000, and by up to 10¹⁰ or more, nearly all too low, as were all 7 at attractive centres.", "barriers": "Missed. The cross-sections' own had a value for only 11, which missed by 0.02 eV on average, or as much as their size. Of the 16 classical barriers on the curves, 8 were under 0.1 eV, and the rest were 0.12 to 2.3 eV. So a high barrier or a small cross-section here doesn't show that the real capture is slow."}, "known_error": "A random sample, of 69 levels of 25 defects, was repeated in HSE06 in a cell about twice as large, at one k-point. In gaps over 2 eV the levels moved by 0.3% of the gap on average, the relaxation energies by 1.5% of their mean and the barriers by 5% of theirs. In narrower gaps those were 1.3%, 7% and 27%, the last mostly in a few cases. Cross-sections typically moved under twofold, but at worst by over 10⁵ (in Ge). By the later, fuller set of those repeats, about one in nine distances between the minima, and one in seven Huang–Rhys factors, moved by 10% or more. Searching 26 crossings in all coordinates changed their barriers by about 20% of their mean, and lowered 5 by over 0.1 eV. In a small cell, VASP's HSE06 repeated 172 sums of the two relaxation energies to 0.3% of their mean in the wider gaps, and to 0.5% in the narrower. In one more it ended in another electronic state, and was 55% higher. A barrier that rests on an extended curve is rough. Searching 47 defects again, with three times the random moves, found a state that was over 0.1 eV lower at 5 of their 154 stable charges (3%), all in oxides.", "definitions": "Q is the mass-weighted distance along the straight line from the higher charge's minimum (x = 0) to the lower's (x = 1). A charge's relaxation energy is its energy at the other's structure above its own minimum. Its phonon energy is from the cell's curvature along Q about that minimum, and its Huang–Rhys factor counts the phonons in its relaxation. A barrier on the curves is the least classical energy at which the two states meet, with the carrier at its band's edge. Tunnelling or a crossing off the line can make a real activation energy far lower, and a repulsive centre's field adds to it. Marcus's is (released − λ)²/4λ, for the mean relaxation energy λ, where the two are within twofold. A capture is inverted if it releases more than the final charge's relaxation energy. Light's energies are vertical ones, between the level and that band's edge. They're given where they lie in the gap and both charges keep the carrier on the defect, and don't show that it glows. A width is at half height, for a Gaussian. It takes one vibration along the line for all those in the cell, and so is narrower than they would give wherever soft and stiff ones both take part. A cross-section is for direct capture by many phonons alone, into one final structure, and is the coefficient over √(3kT/m), with the density-of-states mass. It leaves out capture through excited or hydrogen-like states, other vibrations, Auger capture and light, so a real one can be far larger. The carrier is taken to be in its band, though many oxides trap holes by themselves. A host's atom between the sites, with an empty site beside it, has sometimes just swung aside by about 1 Å, with its bonds whole. A small v is a vacancy.", "notes_with_values_in_HSE06_unless_they_name_another_method": ["Some of these results are doubtful; see the notes after them."], "band_gap_eV": {"HSE06": 2.86, "DD-r²SCAN": 3.99, "HISS": 4.05, "r²SCAN": 1.78}, "level_above_valence_band_eV": {"HSE06": 2.77, "DD-r²SCAN": 3.27, "HISS": 3.12, "r²SCAN": 2.22}, "distance_between_the_minima_u½Å": {"HSE06": 1.49, "DD-r²SCAN": 1.46, "HISS": 1.54, "r²SCAN": 1.36}, "longest_move_of_an_atom_Å": {"HSE06": 0.17, "DD-r²SCAN": 0.16, "HISS": 0.19, "r²SCAN": 0.12}, "part_of_each_relaxation_energy_from_ions_beyond_the_cell_eV": 0.28, "states": [{"charge": -1, "net_spin_μB": 2, "structure_in_HSE06": "One Ag lies on a 6-fold site of Sn, with 6 O at 2.12 to 2.14 Å.", "relaxation_energy_eV": {"HSE06": 0.85, "DD-r²SCAN": 0.88, "HISS": 0.95, "r²SCAN": 0.75}, "phonon_energy_meV": {"HSE06": 49, "DD-r²SCAN": 51, "HISS": 52, "r²SCAN": 48}, "Huang_Rhys_factor": {"HSE06": 15.0, "DD-r²SCAN": 15.0, "HISS": 16.0, "r²SCAN": 13.0}}, {"charge": -2, "net_spin_μB": 1, "structure_in_HSE06": "One Ag lies on a 6-fold site of Sn, with 6 O at 2.12 to 2.31 Å.", "relaxation_is_a_rough_one_from_an_extended_curve_in": "r²SCAN", "relaxation_energy_eV": {"HSE06": 0.89, "DD-r²SCAN": 0.94, "HISS": 1.0, "r²SCAN": 0.78}, "phonon_energy_meV": {"HSE06": 46, "DD-r²SCAN": 49, "HISS": 48, "r²SCAN": 46}, "Huang_Rhys_factor": {"HSE06": 17.0, "DD-r²SCAN": 17.0, "HISS": 19.0, "r²SCAN": 14.0}}], "electron_capture": {"reaction": "Ag_Sn(-1) + e⁻ → Ag_Sn(-2)", "centre": "repulsive", "energy_released_eV": {"HSE06": 0.09, "DD-r²SCAN": 0.72, "HISS": 0.93, "r²SCAN": -0.45}, "barrier_on_the_curves_eV": {"DD-r²SCAN": 0.01, "HISS": 0.0}, "Marcus's_barrier_eV": {"HSE06": 0.17, "DD-r²SCAN": 0.01, "HISS": 0.0, "r²SCAN": 0.48}, "absorbed_light_that_frees_the_carrier_eV": {"HSE06": 0.95, "DD-r²SCAN": 1.6, "HISS": 1.88, "r²SCAN": 0.31}, "doubts_on_the_cross_section": "With the coupling at Ag_Sn(-1) instead, HSE06 gives 2.6e-19 cm².", "direct_multiphonon_cross_section_at_300_K_cm²": {"HSE06": 2e-20, "DD-r²SCAN": 1e-17, "HISS": 1.6e-17, "r²SCAN": "under 1e-24"}, "its_range_among_the_hybrids_in_decades": 2.9, "in_HSE06": {"coupling_eV_per_u½Å": 0.015, "coupling_taken_at": "Ag_Sn(-2)", "Sommerfeld_factor_at_300_K": 0.04, "coefficient_at_300_K_cm³_per_s": 5e-13, "cross_section_cm²": {"150 K": 7.7e-22, "450 K": 1.2e-19}, "its_activation_energy_near_300_K_eV": 0.13}}, "hole_capture": {"reaction": "Ag_Sn(-2) + h⁺ → Ag_Sn(-1)", "centre": "attractive", "energy_released_eV": {"HSE06": 2.77, "DD-r²SCAN": 3.27, "HISS": 3.12, "r²SCAN": 2.22}, "Marcus's_barrier_eV": {"HSE06": 1.03, "DD-r²SCAN": 1.53, "HISS": 1.18, "r²SCAN": 0.69}, "emitted_light_eV": {"HSE06": 1.91, "DD-r²SCAN": 2.38, "HISS": 2.17, "r²SCAN": 1.47}, "its_width_at_0_K_eV": {"HSE06": 0.5, "DD-r²SCAN": 0.52, "HISS": 0.53, "r²SCAN": 0.48}, "doubts_on_the_cross_section": "In HSE06 the capture releases over three times its relaxation energy, where one vibration gives far too little, and other routes usually take over. The coupling along the line is very weak, as it is where symmetry forbids it, so other vibrations, or a band just past the edge, may carry the capture. An attractive centre often captures much faster through its hydrogen-like states.", "direct_multiphonon_cross_section_at_300_K_cm²": {"HSE06": "under 1e-24", "DD-r²SCAN": "under 1e-24", "HISS": "under 1e-24", "r²SCAN": 2.5e-23}, "in_HSE06": {"coupling_eV_per_u½Å": 0.0005, "coupling_taken_at": "Ag_Sn(-1)", "Sommerfeld_factor_at_300_K": 34.0}}, "agreement_between_methods": {"the_level_lies": {"in the gap's upper half": "HSE06, DD-r²SCAN and HISS", "outside the gap": "r²SCAN"}, "the_lower_barrier_on_the_curves_is": {"the electron's": "HSE06, DD-r²SCAN, HISS and r²SCAN"}, "the_electron's_capture_is": {"not inverted": "HSE06, DD-r²SCAN, HISS and r²SCAN"}, "the_hole's_capture_is": {"inverted": "HSE06, DD-r²SCAN, HISS and r²SCAN"}, "range_of_λ_among_the_hybrids_as_percent_of_its_mean": 12}, "atoms_in_HSE06": {"orbital_that_takes_the_carrier": "By Löwdin's projections at x = 0.5 and one k-point, which can make like atoms differ, it has 39% on Ag1 (mostly d), 16% on O5 (mostly p), 16% on O6 (mostly p), 8% on O3 (mostly p) and 8% on O4 (mostly p), and 1% on the half of the atoms that is furthest from the defect.", "bonds_and_near_distances_that_change_most_Å_from_-1_to_-2": ["O6–Ag1 2.142 → 2.313", "O5–Ag1 2.142 → 2.313", "Sn1–O5 2.017 → 1.949", "Sn2–O6 2.017 → 1.949", "O3–Ag1 2.142 → 2.209", "O4–Ag1 2.142 → 2.208"], "columns": "atom | place at x = 0, in Å from the defect's middle | move to x = 1, in Å | moments at x = 0 and 1, in μB | Bader charges likewise", "nearest_atoms": ["Ag1 | 0.00 0.00 0.00 | 0.00 0.00 0.00 | 0.88 0.58 | 1.39 1.16", "O1 | -1.50 1.50 0.00 | 0.00 0.00 0.00 | 0.14 0.10 | -1.21 -1.23", "O2 | 1.50 -1.50 0.00 | 0.00 0.00 0.00 | 0.14 0.10 | -1.21 -1.23", "O3 | -0.94 -0.94 -1.68 | -0.02 -0.01 -0.07 | 0.17 0.07 | -1.21 -1.27", "O4 | 0.94 0.94 1.68 | 0.01 0.01 0.07 | 0.17 0.07 | -1.21 -1.27", "O5 | 0.94 0.94 -1.68 | 0.06 0.06 -0.15 | 0.17 0.01 | -1.21 -1.31", "O6 | -0.94 -0.94 1.68 | -0.06 -0.06 0.15 | 0.17 0.01 | -1.21 -1.31", "Sn1 | 2.37 2.37 -1.60 | 0.01 0.00 -0.02 | 0.01 0.00 | 2.63 2.63", "Sn2 | -2.37 -2.37 1.60 | -0.01 0.00 0.02 | 0.01 0.00 | 2.63 2.63", "O7 | 3.32 1.47 -3.21 | 0.06 0.04 -0.03 | 0.01 0.00 | -1.32 -1.32"]}, "curves_in_HSE06": {"columns": "x | Q in u½Å | the cell's energy in eV above its own minimum, of Ag_Sn(-1) | of Ag_Sn(-2). Brackets mark a point that the curve leaves out, as one charge's electrons are changing their state there or before it, and a dash one that wasn't obtained.", "points": ["-1.78 | -2.65 | 2.632 | –", "-1.35 | -2.02 | 1.427 | –", "-0.92 | -1.38 | 0.624 | –", "-0.48 | -0.71 | 0.157 | (1.087)", "0.00 | 0.00 | 0.000 | 0.607", "0.25 | 0.37 | 0.039 | 0.336", "0.50 | 0.75 | 0.152 | 0.146", "0.75 | 1.12 | 0.331 | 0.036", "1.00 | 1.49 | 0.572 | 0.000", "1.49 | 2.23 | 1.202 | 0.130", "2.07 | 3.08 | 2.161 | 0.581", "2.69 | 4.01 | 3.398 | 1.377", "3.38 | 5.04 | (4.815) | 2.572"]}, "host_crystal": {"primitive_cell_Å": ["0.0000 0.0000 3.2007", "4.7596 0.0000 0.0000", "0.0000 4.7596 0.0000"], "supercell_matrix": [[-2, 2, -1], [2, -1, -2], [-2, -2, 1]], "nearest_image_Å": 12.4, "means_over_directions_in_r²SCAN": {"optical_permittivity": 4.12, "static_permittivity": 11.2, "mean_longitudinal_optical_phonon_meV": 79}, "masses_of_one_band_and_valley_in_HSE06": {"electron": {"density_of_states": 0.23, "harmonic_mean": 0.23}, "hole": {"density_of_states": 1.4, "harmonic_mean": 1.4}}}, "notes_on_the_results": {"notes_with_values_in_HSE06_unless_they_name_another_method": ["In r²SCAN the level lies outside the gap, so one of the two charges would give up its carrier to a band."]}, "run_times": ["HSE06 relaxation and search for lower electronic states in our DFT code, 3 runs (120 atoms): 19 to 30 s each on one H100.", "HSE06 in our DFT code: both charges' relaxations, the points of both curves, and the searches for lower electronic states (120 atoms): 163 s on one H100.", "HSE06 relaxation of the perfect supercell, and band edges in the primitive cell, in our DFT code (120 atoms): 16 s on one H200.", "HSE06 electron–phonon couplings with the band edges in our DFT code (120 atoms): 154 s on one H100.", "DD-r²SCAN in our DFT code: both charges' relaxations, the points of both curves, and the searches for lower electronic states (120 atoms): 209 s on one H100.", "DD-r²SCAN relaxation of the perfect supercell, and band edges in the primitive cell, in our DFT code (120 atoms): 12 s on one H200.", "HISS in our DFT code: both charges' relaxations, the points of both curves, and the searches for lower electronic states (120 atoms): 230 s on one H100.", "HISS relaxation of the perfect supercell, and band edges in the primitive cell, in our DFT code (120 atoms): 22 s on one H200.", "r²SCAN in our DFT code: both charges' relaxations, the points of both curves, and the searches for lower electronic states (120 atoms): 788 s on 32 vCPUs (AMD EPYC 9755).", "r²SCAN relaxation of the perfect supercell, and band edges in the primitive cell, in our DFT code (120 atoms): 14 s on 32 vCPUs (Intel Xeon)."]}